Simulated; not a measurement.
{"formula": "Ba4Sr4Ca5", "space_group": "I4/m", "property": "surface energy and work function", "of": {"face": "(2 3 1)", "termination": "Sr, with Ca at 0.11 Å beneath it as cut"}, "method": {"name": "r²SCAN on a slab", "program": "dft"}, "notes": ["The cut breaks 3.8 Ba–Ca (4.09 to 4.17 Å), 3.8 Ba–Sr (4.30 to 4.95 Å), 3.8 Sr–Sr (4.26 to 4.55 Å), 2.8 Ba–Ba (4.29 to 4.55 Å), 1.9 Ca–Ca (3.87 Å) and 1.9 Sr–Ca (4.11 Å) bonds per nm², for the two new faces together.", "The slab is bare and stoichiometric. A learned potential (PET-OMat) chose its cut and starting positions, from which r²SCAN relaxed it."], "caution": "Some of these results are doubtful; see the notes after them.", "structure": {"cell": {"a": 17.603, "c": 4.545}, "sites": [["Ba", "8h", 0.1479, 0.2329, 0], ["Sr", "8h", 0.0568, 0.633, 0], ["Ca", "2a", 0, 0, 0], ["Ca", "8h", 0.3268, 0.4587, 0]], "relaxed_in": "r²SCAN", "starting_structure": "a calculated one from the Alexandria database", "slab": {"atoms": 52, "thickness_A": 13.3, "surface_cell": {"a": 12.66, "b": 16.85, "gamma": 83.1}}}, "values": {"surface_energy_J_per_m2": null, "work_function_eV": null}, "ground_state": {"method": "r²SCAN", "program": "dft", "energy_above_hull_meV_per_atom": 17, "magnetic_order": "ferromagnetic"}, "notes_on_the_results": {"notes": ["More than 3.5 Å below the face, neighbouring atoms move 0.7 Å against each other as the slab relaxes, so it may no longer be a piece of this crystal. So its figures are unreliable, and none is given as a value.", "The remaining notes are on the crystal's structure and ground state.", "The crystal's relaxation moved far from the starting structure.", "DFT often gives a metal weak moments that the real one lacks, so this one's may not be real."], "on_the_method": {"known_error": "None applies, since it gives no value."}}, "run_times": {"this_property": ["The learned potential PET-OMat, first guess at the structure, which DFT may not use (13 atoms): 9 s on 4 vCPUs (AMD EPYC).", "The learned potential PET-OMat, screening and relaxations of candidate slabs, 4 runs (at most 96 atoms): from 27 s (1 face) to 3.7 min (15 faces) on 16 vCPUs (AMD EPYC), summing to 5.5 min.", "r²SCAN relaxation in a fixed cell, 3 runs (52 atoms, spin-polarised, cell with vacuum): from 20 min (9 k-points, 7 steps) to 62 min (8 k-points, 18 steps) on 16 vCPUs (AMD EPYC), summing to 1.8 h.", "r²SCAN relaxation in a fixed cell (65 atoms, 9 k-points, spin-polarised, cell with vacuum, 8 steps): 21 min on 32 vCPUs (AMD EPYC).", "r²SCAN single point, 7 runs (spin-polarised): from 6.9 min (13 atoms, 400 k-points) to 48 min (52 atoms, 20 k-points, cell with vacuum) on 16 vCPUs, summing to 2.5 h.", "Together these used 82 vCPU-hours.", "These runs were for 4 cuts of its faces together."]}}